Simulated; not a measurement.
{"formula": "BaFe12O19", "space_group": "P6_3/mmc", "property": "a calculation that gave no result", "of": "the optical frequencies, with the atoms that move in each", "method": {"name": "lattice dynamics at Γ, starting from the crystal as relaxed in LDA", "program": "our DFT code", "in_general": "The harmonic frequencies at the zone centre of the primitive cell are calculated in the ground state's own method and magnetic order, for a metal or an insulator. They leave out the longitudinal shift, anharmonicity and the rest of the zone, so they can't show that a crystal is stable. Against 15 or more crystals' measurements, r²SCAN's and HSE06's highest frequency was typically 2 or 3% off, more if soft. Our DFT code gives the force constants, or VASP the forces on displaced atoms, from which our own scripts take them. The scripts impose the crystal's symmetry and the acoustic sum rule, and find the modes."}, "notes": ["Its times may leave out other runs that it had begun."], "structure": {"cell": {"a": 5.49, "c": 21.926}, "sites": [["Ba", "2c", "1/3", "2/3", 0.25], ["Fe", "2a", 0, 0, 0], ["Fe", "2b", 0, 0, 0.25], ["Fe", "4f", "1/3", "2/3", 0.5228], ["Fe", "4f", "1/3", "2/3", 0.6922], ["Fe", "12k", 0.161, 0.322, 0.1108], ["O", "4e", 0, 0, 0.161], ["O", "4f", "1/3", "2/3", 0.0625], ["O", "6h", 0.8154, 0.6308, 0.25], ["O", "12k", 0.1505, 0.301, 0.5551], ["O", "12k", 0.4993, -0.0014, 0.1506]], "relaxed_in": "LDA", "starting_structure": "a measured one from the Crystallography Open Database"}, "notes_on_the_results": {"notes": ["The electrons, or their response, did not reach self-consistency."]}, "run_times": {"this_calculation": ["Our DFT code, LDA DFPT Γ-point phonons with their ground state, with its SCF unconverged, 2 runs (64 atoms, 200 k-points, spin-polarised): 52 min to 20 h each on 32 vCPUs (Intel Xeon)."]}}